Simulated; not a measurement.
{"formula": "K2Ca(TeO3)2", "space_group": "R-3m", "property": "refractive index and optical absorption", "method": {"name": "r²SCAN by independent particles, moved to HSE06's gap, without excitons, local fields, phonons or spin–orbit coupling", "program": "dft", "known_error": "In our tests on 54 crystals with direct gaps over 1.2 eV, it missed the refractive index measured below the gap by 3% on average, while Abbe numbers were about a quarter too high, and absorption near the edge was often only half the measured."}, "notes": ["Local fields, which are strong in a molecule or a molecular ion, would lower the index most along its bonds, and can halve the birefringence. If p, d or f levels of Te form a band edge, spin–orbit coupling mixes them, which can brighten a weak or forbidden transition, though not one that parity forbids, and can shrink the spread between polarisations.", "Coordinates of k are in the reciprocal axes of the conventional cell.", "The remaining notes are on the crystal's structure and ground state.", "The gap in r²SCAN is typically 20 to 30% too narrow, by our tests."], "values": {"refractive_index_at_long_wavelengths": 1.79, "electronic_permittivity": 3.22, "refractive_index_at_589_nm": 1.83, "refractive_index_at_589_nm_by_polarisation": {"across c": 1.89, "along c": 1.71}, "birefringence_at_long_wavelengths": 0.162, "birefringence_at_589_nm": 0.181, "abbe_number": 29, "onset_of_direct_absorption_at_1_per_μm_eV": 4.93, "onset_above_band_gap_eV": 0.04, "onset_of_direct_absorption_at_10_per_μm_eV": 4.96, "direct_absorption_at_589_nm_per_μm": 0, "efficiency_of_an_ideal_solar_cell_0.5_μm_thick_by_direct_absorption_percent": 0.0}, "structure": {"cell": {"a": 6.043, "c": 19.194}, "sites": [["K", "6c", 0, 0, 0.1874], ["Ca", "3a", 0, 0, 0], ["Te", "6c", 0, 0, 0.3718], ["O", "18h", 0.1609, 0.8391, 0.587]], "relaxed_in": "r²SCAN", "starting_structure": "a calculated one, made by putting other elements into a structure from the Materials Project or the Crystallography Open Database and relaxing it with the learned potential PET-OMat"}, "ground_state": {"method": "r²SCAN", "program": "dft", "energy_above_hull_meV_per_atom": 32, "magnetic_order": "none"}, "notes_on_the_results": {"notes": ["Every transition is moved up by 0.82 eV, which makes the least direct gap 4.93 eV, as in HSE06. The band gap in HSE06 is 4.89 eV, and without phonons nothing is absorbed between the two.", "The transition across r²SCAN's least direct gap, at a point near k = (0.35, 0.32, 0.08), is weak: its Kane energy 2|p|²/m is 0.62 eV, as a mean over polarisations (0.92 across c and 0.01 along c). The first transition at that point whose mean Kane energy is 1 eV or more lies 2.20 eV higher. But absorption is strong just above that gap, so the transition across the least direct gap doesn't describe the edge.", "Some polarisation reaches 1 per μm at 4.93 eV, and at 5.72 eV all of them do, a spread of 0.79 eV. By axis, it is first reached at 4.93 eV across c and 5.72 eV along c.", "Up to 12 eV, the mean ε₂, smoothed by 0.1 eV, has 5 peaks, of which the lowest in energy and the most prominent are 2.2 at 5.4 eV, 3.5 at 5.9 eV, 4.2 at 8.8 eV and 3.2 at 11.0 eV.", "The onsets share the error of HSE06's gap. In our tests on crystals other than halides to which it gave 4 to 6 eV, HSE06 missed 14 measured band gaps by 0.4 eV on average, nearly always too narrow, and 28 edges of absorption by as much, either way."]}, "run_times": {"this_property": ["HSE06 single point with band energies (11 atoms, 25 k-points, bands at 5 k-points): 8 s on 16 vCPUs (AMD EPYC).", "r²SCAN single point with independent-particle optics (11 atoms, 108 k-points, 94 bands, k·p interpolation between the k-points): 40 s on 4 vCPUs (Intel Xeon).", "r²SCAN single point with independent-particle optics (11 atoms, 108 k-points, 1 k-point for the optics, 27 empty bands): 13 s on 4 vCPUs (Intel Xeon).", "Together these used 5.7 vCPU-minutes."]}}